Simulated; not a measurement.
{"formula": "InVO4", "space_group": "C2/m", "property": "phonon spectrum", "method": {"name": "harmonic phonons by finite displacements in r²SCAN", "program": "Our DFT code for the forces and phonopy 4.13 for the interpolation, with our own scripts for the force constants and sums", "known_error": "In our tests of r²SCAN, 11 of 136 crystals with a measured structure had an imaginary mode, and in 7 crystals whose lowest mode was at 20i to 73i cm⁻¹, VASP's lay within 9 cm⁻¹ of it."}, "notes": ["The force constants are from frozen waves at 6 distinct wavevectors, on a superlattice that is at least 13 Å across.", "The LO–TO splitting is from Born charges and ε∞ found by perturbation theory in our DFT code with r²SCAN.", "The optical frequencies at Γ are without the shift of the longitudinal modes.", "The zone's boundary is listed only where a wave doubles the cell.", "The dispersion's lines are in the reciprocal axes of the conventional cell, and run from Γ up to the wave that doubles the primitive cell. A point with * is interpolated, which is least sure for the lowest branches, and can make a real mode imaginary. At ζ = 0 the longitudinal modes have their shift for that direction.", "A negative frequency is an imaginary one.", "Wavevectors q are in the reciprocal axes of the conventional cell.", "The remaining notes are on the crystal's structure and ground state.", "A real form can lie above another if it is made at high pressure or temperature. DFT can also misrank two forms, as r²SCAN puts rutile above anatase, and hcp Co above bcc.", "In our tests on thirteen oxides of pentavalent V, the gap in r²SCAN was from 13% narrower than the measured one to 30% wider, and more often wider."], "caution": "Some of these results are doubtful; see the notes after them.", "structure": {"cell": {"a": 10.305, "b": 9.43, "c": 7.059, "beta": 104.82}, "sites": [["In", "4g", 0, 0.1875, 0], ["In", "4i", 0.2111, 0, 0.3684], ["V", "4h", 0, 0.252, 0.5], ["V", "4i", 0.2732, 0, 0.9051], ["O", "4i", 0.1412, 0, 0.0388], ["O", "4i", 0.2067, 0, 0.6622], ["O", "8j", 0.048, 0.1554, 0.313], ["O", "8j", 0.1324, 0.3498, 0.6078], ["O", "8j", 0.1402, 0.3512, 0.0269]], "relaxed_in": "r²SCAN", "starting_structure": "a calculated one from the Materials Project"}, "values": {"has_imaginary_modes": true, "most_imaginary_frequency_cm-1": -49, "most_imaginary_at": "q = (1, 0, 1/2)", "highest_frequency_cm-1": 1054, "optical_frequencies_at_gamma_cm-1": [41, 63, 71, 72, 80, 85, 91, 101, 108, 111, 135, 139, 140, 145, 152, 156, 160, 161, 165, 178, 199, 234, 239, 259, 263, 273, 275, 292, 298, 300, 308, 309, 315, 318, 325, 333, 334, 335, 338, 352, 354, 361, 373, 377, 386, 394, 395, 402, 405, 436, 464, 479, 482, 620, 664, 691, 745, 755, 787, 872, 898, 911, 932, 937, 958, 964, 968, 969, 975], "highest_longitudinal_frequency_at_gamma_cm-1": 1054, "frequencies_at_zone_boundary_cm-1": {"q = (1, 0, 1/2)": [-49, 43, 78, 79, 86, 88, 100, 104, 117, 121, 122, 127, 128, 131, 166, 168, 171, 174, 187, 192, 194, 196, 206, 211, 211, 232, 234, 235, 250, 255, 258, 265, 290, 291, 298, 301, 309, 309, 312, 322, 340, 348, 350, 367, 369, 369, 385, 393, 409, 417, 423, 431, 450, 458, 471, 472, 633, 639, 695, 726, 789, 798, 868, 880, 893, 894, 937, 962, 988, 993, 1004, 1014], "q = (1, 0, 0)": [-39, 72, 73, 89, 91, 93, 104, 105, 112, 116, 124, 126, 127, 131, 132, 150, 164, 168, 176, 179, 185, 192, 194, 204, 216, 221, 234, 253, 258, 260, 268, 282, 296, 296, 306, 307, 316, 323, 326, 328, 341, 342, 345, 349, 354, 357, 368, 382, 408, 412, 426, 434, 459, 459, 474, 478, 624, 691, 695, 729, 751, 808, 871, 880, 892, 909, 935, 964, 979, 995, 997, 1032], "q = (0, 0, 1/2)": [37, 54, 54, 60, 65, 76, 79, 85, 99, 102, 104, 126, 132, 134, 141, 141, 151, 152, 165, 168, 181, 196, 200, 204, 232, 234, 255, 258, 267, 270, 286, 290, 299, 308, 313, 314, 314, 326, 328, 332, 338, 344, 345, 348, 358, 361, 361, 371, 398, 413, 414, 418, 442, 450, 479, 498, 654, 669, 695, 742, 766, 789, 880, 904, 907, 942, 946, 955, 964, 975, 975, 1016], "q = (1/2, 1/2, 0)": [43, 56, 56, 64, 70, 75, 81, 95, 99, 118, 120, 127, 131, 131, 133, 141, 151, 156, 160, 176, 179, 181, 184, 199, 231, 243, 244, 259, 261, 272, 282, 290, 293, 301, 308, 312, 321, 325, 327, 329, 334, 337, 346, 349, 356, 359, 382, 385, 398, 404, 415, 421, 458, 459, 475, 490, 643, 662, 695, 747, 776, 785, 871, 892, 903, 921, 940, 959, 969, 970, 985, 1049], "q = (1/2, 1/2, 1/2)": [49, 62, 67, 76, 79, 86, 87, 91, 99, 106, 113, 125, 132, 135, 150, 153, 162, 163, 172, 181, 188, 201, 207, 210, 221, 224, 242, 248, 255, 273, 278, 284, 285, 291, 306, 310, 317, 325, 326, 334, 339, 343, 346, 348, 356, 359, 369, 370, 412, 414, 421, 428, 453, 456, 473, 476, 641, 642, 720, 751, 764, 790, 872, 893, 898, 911, 940, 959, 969, 982, 1006, 1017]}, "dispersion_cm-1": {"(ζ, 0, 0)": {"ζ = 0": [0, 0, 0, 41, 63, 71, 72, 80, 85, 91, 101, 108, 111, 135, 139, 140, 148, 152, 160, 161, 165, 165, 178, 201, 239, 240, 263, 273, 275, 290, 292, 299, 300, 308, 309, 315, 318, 328, 333, 335, 337, 338, 354, 355, 361, 373, 377, 388, 394, 395, 402, 405, 436, 464, 482, 492, 662, 664, 691, 745, 764, 787, 872, 900, 911, 932, 937, 958, 967, 969, 975, 1044], "ζ = 1/2*": [42, 45, 64, 67, 80, 87, 90, 95, 103, 104, 109, 111, 126, 130, 133, 138, 146, 154, 161, 163, 179, 180, 187, 196, 237, 246, 255, 264, 271, 277, 281, 284, 294, 299, 299, 303, 316, 326, 330, 337, 338, 342, 346, 347, 353, 368, 373, 387, 404, 408, 411, 417, 450, 460, 476, 489, 641, 682, 691, 739, 755, 800, 870, 894, 896, 922, 937, 966, 970, 980, 985, 1040], "ζ = 1": [-39, 72, 73, 89, 91, 93, 104, 105, 112, 116, 124, 126, 127, 131, 132, 150, 164, 168, 176, 179, 185, 192, 194, 204, 216, 221, 234, 253, 258, 260, 268, 282, 296, 296, 306, 307, 316, 323, 326, 328, 341, 342, 345, 349, 354, 357, 368, 382, 408, 412, 426, 434, 459, 459, 474, 478, 624, 691, 695, 729, 751, 808, 871, 880, 892, 909, 935, 964, 979, 995, 997, 1032]}, "(0, ζ, 0)": {"ζ = 0": [0, 0, 0, 41, 63, 71, 72, 80, 85, 91, 101, 109, 111, 135, 139, 140, 145, 152, 156, 160, 162, 178, 190, 199, 234, 239, 259, 270, 273, 288, 292, 298, 300, 309, 312, 315, 323, 325, 333, 334, 335, 338, 352, 355, 368, 373, 377, 386, 394, 395, 402, 406, 436, 479, 482, 496, 620, 664, 691, 755, 764, 787, 872, 898, 911, 932, 937, 958, 964, 968, 975, 1054], "ζ = 1/2*": [36, 58, 67, 73, 83, 85, 88, 92, 94, 110, 113, 116, 128, 134, 140, 142, 142, 151, 157, 161, 178, 180, 183, 202, 231, 243, 253, 259, 268, 282, 283, 286, 291, 302, 307, 311, 316, 321, 329, 331, 337, 339, 343, 348, 361, 368, 379, 382, 398, 406, 412, 420, 455, 473, 473, 486, 622, 673, 692, 752, 763, 790, 871, 894, 899, 910, 944, 965, 972, 980, 980, 1047], "ζ = 1": [-39, 72, 73, 89, 91, 93, 104, 105, 112, 116, 124, 126, 127, 131, 132, 150, 164, 168, 176, 179, 185, 192, 194, 204, 216, 221, 234, 253, 258, 260, 268, 282, 296, 296, 306, 307, 316, 323, 326, 328, 341, 342, 345, 349, 354, 357, 368, 382, 408, 412, 426, 434, 459, 459, 474, 478, 624, 691, 695, 729, 751, 808, 871, 880, 892, 909, 935, 964, 979, 995, 997, 1032]}, "(0, 0, ζ)": {"ζ = 0": [0, 0, 0, 41, 63, 71, 72, 80, 85, 91, 101, 108, 111, 135, 139, 141, 149, 152, 160, 161, 165, 170, 178, 206, 234, 239, 263, 269, 273, 275, 292, 298, 300, 308, 309, 315, 318, 327, 333, 335, 338, 345, 352, 355, 361, 373, 377, 391, 395, 395, 402, 405, 436, 464, 482, 503, 657, 664, 691, 745, 769, 787, 872, 911, 923, 932, 937, 958, 968, 969, 975, 1018], "ζ = 1/4*": [25, 30, 54, 64, 72, 77, 83, 85, 88, 96, 96, 104, 119, 132, 134, 142, 147, 155, 158, 166, 176, 181, 188, 207, 234, 241, 262, 265, 273, 277, 280, 291, 306, 306, 309, 314, 319, 323, 326, 336, 339, 342, 348, 353, 353, 369, 372, 383, 395, 401, 410, 415, 437, 458, 480, 501, 655, 667, 693, 744, 767, 789, 875, 908, 912, 940, 942, 957, 967, 972, 975, 1017], "ζ = 1/2": [37, 54, 54, 60, 65, 76, 79, 85, 99, 102, 104, 126, 132, 134, 141, 141, 151, 152, 165, 168, 181, 196, 200, 204, 232, 234, 255, 258, 267, 270, 286, 290, 299, 308, 313, 314, 314, 326, 328, 332, 338, 344, 345, 348, 358, 361, 361, 371, 398, 413, 414, 418, 442, 450, 479, 498, 654, 669, 695, 742, 766, 789, 880, 904, 907, 942, 946, 955, 964, 975, 975, 1016]}}, "density_of_states": {"bin_width_cm-1": 100, "percent_of_modes": [11, 20, 15, 20, 11, 0, 4, 4, 4, 9, 2], "percent_imaginary": 0.2}, "mean_frequency_cm-1": null, "zero_point_energy_meV_per_atom": null, "vibrational_entropy_J_per_K_mol_atoms": null, "isochoric_heat_capacity_J_per_K_mol_atoms": null}, "measured": ["Measured on InVO4 (Cmcm): highest zone-centre phonon 918 cm⁻¹ (Raman)."], "ground_state": {"method": "r²SCAN", "program": "our DFT code", "energy_above_hull_meV_per_atom": 24, "magnetic_order": "none"}, "notes_on_the_results": {"notes": ["There are imaginary modes at 2 of the 6 wavevectors that were calculated. The lowest calculated mode is 49i cm⁻¹ at q = (1, 0, 1/2). It has 94% of its kinetic energy on O. O moves furthest. So the crystal would distort at 0 K, unless zero-point motion prevents it. Heat can make such a structure stable, which harmonic phonons can't show.", "The sums over the modes don't count as values, since they need every mode to be real. With every imaginary mode, which is 0.2% of all, taken as a real one of the same size, the sums over the zone give a mean frequency of 385 cm⁻¹, a zero-point energy of 71.5 meV per atom, and at 298 K an entropy of 20.9 and a heat capacity of 18.5 J/(K·mol of atoms). The lowest gap in the spectrum runs from 517 to 620 cm⁻¹.", "The remaining notes are on the crystal's structure and ground state.", "The crystal lies 24 meV per atom above another structure of this formula, a measured one (COD 2106117) in space group Cmcm."]}, "run_times": {"this_property": ["Our DFT code, r²SCAN single point (24 atoms, 4×4×4 k-mesh): 24 s on 4 vCPUs (AMD EPYC).", "Our DFT code, r²SCAN single point, 176 runs: from 12 s (24 atoms, 4×4×4 k-mesh) to 63 s (48 atoms, 32 k-points) on 16 vCPUs, summing to 94 min.", "Our DFT code, r²SCAN DFPT permittivity and Born charges with their ground state (24 atoms, 36 k-points, further k-points of its own for the field's response): 16 s on 16 vCPUs (AMD EPYC).", "phonopy, phonon spectrum and thermal properties from given force constants (24 atoms): 9 s on 4 vCPUs (AMD EPYC).", "phonopy, phonon density of states from given force constants (24 atoms): 3 s on 4 vCPUs (AMD EPYC).", "phonopy, phonon dispersion from given force constants (24 atoms): 2 s on 4 vCPUs (AMD EPYC).", "Together these used 25 vCPU-hours."]}}